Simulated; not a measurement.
{"material": "amorphous Hf₃₇Zr₃₃Sr₃₀ oxynitride with 41% N", "family": "amorphous high-κ oxides", "design": {"base": "Hf", "second": "Sr", "second_percent": 30, "third": "Zr", "third_percent": 33, "fourth": null, "fourth_percent": 0, "nitrogen": 41}, "nominal_atomic_percent": {"Hf": 15.35, "N": 23.99, "O": 34.53, "Sr": 12.44, "Zr": 13.69}, "method": "The learned potential PET-MAD-S 1.6 cooled 6 melts of about 100 atoms (starting temperature 4400 to 4500 K) at 97 to 99 K/ps, with its pressure corrected to DFT's, to 45% of their starting temperature, and then to 300 K in a few ps. r²SCAN+rVV10 then relaxed each glass's atoms and volume at 0 K. Springs kept the hot anions from pairing. So fast a quench leaves more disorder than a real glass has, and the composition may really crystallise or unmix. VASP then calculated the cells in r²SCAN+rVV10 at one k-point, without spin. A cell counts as relaxed if no force is over 0.15 eV/Å. A learned potential proposes how the ions follow a strain or a field, and directions in which it slides are pinned. That can leave one cell's modulus a fifth too high. The moduli are Voigt's averages, an upper bound. Neighbours are counted within 1.32 times the cation's usual distance to its three nearest anions, and their means are over the cations. The mean bond length averages each kind of bond's median. The formation energy is from the elements' crystals and molecules, whose runs had their own cutoff and k-meshes, with no correction. The electrons' responses are plain r²SCAN's. The spectrum is of independent electrons on a finer mesh, with the empty bands raised by HSE06's shift. Tauc's line is fitted where α is 30,000 to 200,000 per cm, and no gap is given where it ends well below the cells' lowest transitions. The index is at 633 nm, from ε∞ in a finite field, with that spectrum's dispersion.", "check_against_measurements": {"summary": "Against measurements on dense films and bulk glasses of oxides and oxynitrides, this method's mean error, and its root-mean-square error in a change, were: density 1% low and 5% (45 cases); Young's modulus 18% low and 21% (29 cases); index 1% high and 3% (34 cases); dielectric constant κ 3% low and 37% (76 cases); Tauc gap 13% low and 23% (31 cases, and 1 with no value). Over amorphous materials of all sorts, they were 1% high and 2% for 50 bond lengths, and 1% high and 13% for 53 coordination numbers. No formation energy or thermal conductivity was compared.", "properties": {"density": {"bar": "met", "least_change_taken_as_resolved": "12%"}, "Young's modulus": {"bar": "missed, with an error in a change of 21% (23% among films), against a bar of 11% and 64% for predicting no change", "least_change_taken_as_resolved": "26%"}, "refractive index": {"bar": "missed, with an error in a change of 4.1% among films, against a bar of 3.5% and 19% for predicting no change", "least_change_taken_as_resolved": "7%"}, "dielectric constant κ": {"bar": "missed, with an error in a change of 37% (45% among films), against a bar of 15% and 90% for predicting no change", "least_change_taken_as_resolved": "57%"}, "Tauc gap": {"bar": "missed, with an error in a change of 23%, against a bar of 9% and 39% for predicting no change", "least_change_taken_as_resolved": "26%"}, "mean bond length": {"bar": "missed, with an error in a change of 2.7% among films, against a bar of 2% and 22% for predicting no change", "least_change_taken_as_resolved": "4%"}, "mean coordination number": {"bar": "missed, with an error in a change of 13% (15% among films), against a bar of 10% and 69% for predicting no change", "least_change_taken_as_resolved": "17%"}}}, "known_limit": "In the comparison with measurements, five of nine films with much La or Zr had a calculated κ of 1.6 to 1.8 times the measured one, though two of LaLuO₃ had a third too little. So a rise in κ that comes from adding either may not be real.", "density_g_per_cm3": {"mean": 6.536, "standard_error": 0.049, "cells": 6}, "youngs_modulus_gpa": {"mean": 100.899, "standard_error": 4.609, "cells": 6}, "refractive_index": {"mean": 2.276, "standard_error": 0.011, "cells": 4}, "static_dielectric_constant": {"mean": 19.945, "standard_error": 1.024, "cells": 4}, "tauc_gap_ev": {"mean": 3.305, "standard_error": 0.06, "cells": 4}, "mean_coordination": {"mean": 5.659, "standard_error": 0.068, "cells": 6}, "mean_bond_length_angstrom": {"mean": 2.277, "standard_error": 0.008, "cells": 6}, "formation_energy_ev_per_atom": {"mean": -2.715, "standard_error": 0.006, "cells": 6}, "reuss_lower_bound_on_youngs_modulus_gpa": 84.076, "neighbours": {"Hf": {"N": {"number": 2.717, "median_distance_angstrom": 2.114}, "O": {"number": 2.674, "median_distance_angstrom": 2.094}}, "N": {"Hf": {"number": 1.736, "median_distance_angstrom": 2.114}, "Sr": {"number": 0.958, "median_distance_angstrom": 2.734}, "Zr": {"number": 1.521, "median_distance_angstrom": 2.135}}, "O": {"Hf": {"number": 1.188, "median_distance_angstrom": 2.094}, "Sr": {"number": 1.594, "median_distance_angstrom": 2.545}, "Zr": {"number": 1.092, "median_distance_angstrom": 2.123}}, "Sr": {"N": {"number": 1.84, "median_distance_angstrom": 2.734}, "O": {"number": 4.4, "median_distance_angstrom": 2.545}}, "Zr": {"N": {"number": 2.671, "median_distance_angstrom": 2.135}, "O": {"number": 2.756, "median_distance_angstrom": 2.123}}}, "spectrum": {"note": "Near and below the gap it includes the defect states that so fast a quench leaves.", "photon_energy_ev": [2.3, 2.8, 3.3, 3.8, 4.3, 4.8, 5.3, 5.8, 6.3], "epsilon_2": [0.0, 0.0, 0.04, 0.445, 1.656, 2.796, 3.981, 4.672, 5.111]}, "notes_on_the_results": {"remarks": ["HSE06's highest filled and lowest empty levels at Γ, which may be a defect's, lie 3.25, 3.08, 3.17, 3.56 eV apart in the cells. It puts the six levels on each side of the gap 0.79 eV further apart, on average, than r²SCAN does.", "Tauc's line is fitted to the cells' mean r²SCAN spectrum of independent electrons, raised by that much, where α is 30,000 to 200,000 cm⁻¹. α first reaches 10,000 cm⁻¹ at 3.50 eV and 100,000 cm⁻¹ at 4.20 eV.", "The cells' own indices are 2.275, 2.252, 2.305, 2.272, and those cells' mean density is 6.578 g/cm³."]}, "run_times": ["melt and quench on the learned potential PET-MAD-S 1.6 (with VASP's single points, to correct its pressure), 6 runs (99 to 101 atoms): 7,509 to 7,868 s each on 4 vCPUs (AMD EPYC).", "r²SCAN+rVV10 relaxation in VASP, 6 runs (99 to 101 atoms): 361 to 1,408 s each on 16 vCPUs (AMD EPYC, Intel Xeon).", "r²SCAN response to a field in VASP, 4 runs (99 to 101 atoms): 1,350 to 3,814 s each on 16 vCPUs (AMD EPYC, Intel Xeon).", "r²SCAN+rVV10 force constants in VASP, 4 runs (99 to 101 atoms): 621 to 1,172 s each on 16 vCPUs (AMD EPYC).", "r²SCAN+rVV10 elastic constants in VASP, 6 runs (99 to 101 atoms): 990 to 2,969 s each on 16 vCPUs (AMD EPYC).", "HSE06 levels in VASP, 4 runs (99 to 101 atoms): 316 to 431 s each on 16 vCPUs (AMD EPYC).", "r²SCAN optical spectrum in VASP, 4 runs (99 to 101 atoms): 669 to 1,038 s each on 16 vCPUs (AMD EPYC, Intel Xeon)."]}